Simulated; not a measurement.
{"formula": "ScNiZn4", "space_group": "C2/m", "property": "Bader charges", "method": {"name": "r²SCAN, with Bader's analysis of the density", "program": "our DFT code", "known_error": "In our tests on over 100 crystals, our DFT code's and VASP's mean charges of an element differed by 0.01 e in the median, and by about 0.3 e at most, in perchlorates, where our DFT code's match a calculation with all the electrons."}, "notes": ["Sites are numbered by element in the order of the structure's list, and are given only where an element's atoms differ by 0.05 e or more.", "A Bader charge is not an oxidation state: in a salt it's usually smaller, and in an alloy it also counts how the atoms share the space.", "Our own script averages the atoms' charges, and gives any maximum of the density on a bond between two like atoms of a non-metal or metalloid to those atoms.", "Electrons between the atoms, as in an electride, count as an atom's unless the density has a maximum there."], "caution": "The crystal's structure or ground state is in some doubt; see the notes after the results.", "structure": {"cell": {"a": 11.866, "b": 5.215, "c": 6.186, "beta": 109.27}, "sites": [["Sc", "4i", 0.1859, 0, 0.3526], ["Ni", "4i", 0.4052, 0, 0.6411], ["Zn", "4g", 0, 0.2539, 0], ["Zn", "4i", 0.2868, 0, 0.9047], ["Zn", "8j", 0.0948, 0.248, 0.6911]], "relaxed_in": "r²SCAN", "starting_structure": "a calculated one from the Alexandria database"}, "values": {"mean_charges_e": {"Sc": 1.56, "Ni": -0.89, "Zn": -0.17}, "charges_of_unlike_sites_e": {"Zn1": -0.22, "Zn2": -0.14, "Zn3": -0.15}, "mean_basin_volumes_Å3": {"Sc": 11.7, "Ni": 15.8, "Zn": 15.7}}, "ground_state": {"method": "r²SCAN", "program": "our DFT code", "energy_above_hull_meV_per_atom": 68, "magnetic_order": "none"}, "notes_on_the_results": {"notes": ["The remaining notes are on the crystal's structure and ground state.", "The crystal lies 68 meV per atom above another structure of this formula, one from our own calculations in space group P-62m."]}, "run_times": {"this_property": ["Our DFT code, r²SCAN single point with Bader charges (12 atoms, 480 k-points): 35 s on 16 vCPUs (Intel Xeon)."]}}